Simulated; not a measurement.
{"formula": "Ca2Rh3Ir2B4", "space_group": "Fmmm", "property": "optical response and colour of a metal", "method": {"name": "r²SCAN", "program": "dft", "known_error": "In our tests on 21 metals, its reflectance near 633 nm missed the measured one by 4 percentage points in the median, but by 19 to 28 in copper, TiN and AuAl₂, and in an earlier test by 38 in VN."}, "notes": ["The spectrum is that of independent particles, without local fields or spin–orbit coupling. The free electrons' damping isn't calculated, but taken as 0.1 eV. The transitions between bands are smeared by 0.1 eV, and their lifetimes, which would smooth peaks and dips, are left out.", "A reflectance is a flat surface's at normal incidence, and the colour is that of its mirror reflection in daylight. They and ε are means over polarisations. The film is free-standing and has that mean ε, and the sunlight is AM1.5G. The sphere is far smaller than the wavelength, and a value for a range is a mean over photon energy.", "The lowest plasmon is taken as the first energy at which ε₁ rises through zero with an ε₂ under 2, or under 5 if that zero is sharp. The strongest peak of energy loss can lie far higher. Over 8 eV ε₁ often grazes zero, so the plasmon can be many eV wide, and another zero could have counted. Its energy hasn't been tested against measurement."], "structure": {"cell": {"a": 5.516, "b": 9.763, "c": 11.229}, "sites": [["Ca", "8i", 0, 0, 0.3586], ["Rh", "4a", 0, 0, 0], ["Rh", "8f", 0.25, 0.25, 0.25], ["Ir", "8e", 0.25, 0.25, 0], ["B", "16m", 0, 0.1632, 0.1294]], "relaxed_in": "r²SCAN", "starting_structure": "a calculated one from the Open Quantum Materials Database"}, "values": {"unscreened_plasma_energy_of_free_electrons_eV": 3.5, "least_unscreened_plasma_energy_over_polarisations_eV": 3.2, "polarisation_of_plasmon_and_onset": "along c", "lowest_plasmon_eV": 16.16, "interband_onset_eV": null, "reflectance_percent": {"450 nm": 46, "550 nm": 45, "633 nm": 51, "650 nm": 53}, "permittivity_at_633_nm": {"ε1": -0.5, "ε2": 16}, "interband_ε2": {"0.5 eV": 16, "0.75 eV": 21, "1 eV": 16, "1.25 eV": 22, "1.5 eV": 25, "2 eV": 15, "3 eV": 12, "5 eV": 8.1}, "plasmonic_quality_−ε1/ε2_at_633_nm": 0.03, "colour_CIELAB": {"L*": 74, "a*": 3, "b*": 1, "C*": 4}, "sunlight_absorbed_by_an_opaque_piece_percent": 50, "daylight_through_a_10_nm_film_percent": 30, "width_of_hyperbolic_range_eV": 0.0, "absorption_of_a_small_sphere_in_water_um2_per_um3": {"400 to 700 nm": 17, "700 to 1350 nm": 4.6}, "mean_interband_ε2_from_800_to_2500_nm": 20}, "ground_state": {"method": "r²SCAN", "program": "dft", "energy_above_hull_meV_per_atom": 52, "magnetic_order": "none"}, "notes_on_the_results": {"notes": ["The free electrons' plasma energy is 3.50 eV (3.5 along a, 3.2 along b and 3.8 along c). The plasmon is given for light polarised along c, where the crystal conducts best. That polarisation's ε₁ first rises through zero at 0.65 eV, but with an ε₂ of 30 that is too damped to count as a plasmon. The lowest zero that is sharp, or has little loss, is the plasmon at 16.16 eV.", "Up to 8 eV, the mean ε₂ of the transitions between bands has a local peak of 25 at 1.5 eV. For light polarised along c, the ε₂ of the transitions between bands is already over 1 at 0.3 eV, the lowest energy that is looked at, so no onset is given. A clear window, in which it stays under 1 just above the plasmon, is looked for only where the plasmon lies under 5 eV.", "At 633 nm, by axis, ε is −1.2 + 19i along a, −2.9 + 15i along b and 2.6 + 15i along c. Depending on the polarisation, it reflects 54% along a, 54% along b and 47% along c, a contrast of 7 points.", "The absorption of a small sphere of it in water has no strong, clear peak between 0.5 and 5 eV, but rises to 45 μm² per μm³ by 5 eV. The sphere's plasmon needs ε₁ near −3.5 and a small ε₂.", "From 5.55 eV to 7.91 eV, ε₁ is negative for one polarisation and positive for another, and that is the widest of several such stretches. But to count as hyperbolic it has to be larger in size than ε₂ in both, and no such range is 0.05 eV wide. Within that stretch it comes nearest at 6.84 eV, where ε is 0.12 + 5.5i along a, 2.0 + 6.2i along b and −1.5 + 6.5i along c."]}, "run_times": {"this_property": ["r²SCAN single point with independent-particle optics (11 atoms, 8×8×8 k-mesh, 142 bands, k·p interpolation between the k-points): 2.9 min on 4 vCPUs (Intel Xeon)."]}}